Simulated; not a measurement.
{"formula": "Tl2Hg3Te4", "space_group": "C2/c", "property": "effective masses", "method": {"name": "r²SCAN+rVV10 without spin–orbit coupling or phonons, as the bare bands' conductivity masses, averaged over each edge's carriers at 300 K", "program": "The DFT code and BoltzTraP2 26.3.1", "known_error": "Without spin–orbit coupling, masses in compounds of Tl, Pb, Bi, Po or At can be far off, and in our tests on two lead chalcogenides were about four times the measured ones or more."}, "notes": ["A carrier's mass is the harmonic mean over directions.", "The distance to the next band is the least at one k-point, among the states within 0.1 eV of the edge.", "Spin–orbit coupling on its heavy atoms can change the masses markedly.", "The remaining notes are on the crystal's structure and ground state.", "Without spin–orbit coupling, a narrow gap in r²SCAN+rVV10 of a compound of Sb, Te, Hg or Tl can be too wide as well as too narrow.", "With spin–orbit coupling a gap in r²SCAN+rVV10 is usually too narrow, so it needn't be nearer the real one than the gap without."], "caution": "The crystal's structure or ground state is in some doubt; see the notes after the results.", "structure": {"cell": {"a": 12.718, "b": 7.432, "c": 13.809, "beta": 117.38}, "sites": [["Tl", "8f", 0.1561, 0.0887, 0.0424], ["Hg", "4e", 0, 0.1399, 0.25], ["Hg", "8f", 0.0571, 0.3749, 0.6521], ["Te", "8f", 0.1064, 0.3658, 0.4368], ["Te", "8f", 0.1872, 0.0964, 0.7698]], "relaxed_in": "r²SCAN+rVV10", "starting_structure": "a measured one from the Crystallography Open Database"}, "values": {"electron_mass_mₑ": 0.15, "electron_masses_by_direction_mₑ": {"at 14° from the normal to the bc plane": 0.12, "along b": 0.16, "at 14° from c": 0.19}, "electron_density_of_states_mass_mₑ": 0.15, "effective_density_of_conduction_states_at_300_K_per_cm3": 1.4e+18, "conduction_bottom_at": "Γ", "distance_to_the_next_conduction_band_eV": 0.93, "hole_mass_mₑ": 0.54, "hole_masses_by_direction_mₑ": {"at 5° from [10−1]": 0.24, "along [101]": 1.0, "along b": 2.0}, "hole_density_of_states_mass_mₑ": 0.7, "effective_density_of_valence_states_at_300_K_per_cm3": 1.5e+19, "valence_top_at": "Γ", "distance_to_the_next_valence_band_eV": 0.27}, "ground_state": {"method": "r²SCAN+rVV10", "program": "dft", "energy_above_hull_meV_per_atom": 0, "magnetic_order": "none"}, "notes_on_the_results": {"notes": ["The remaining notes are on the crystal's structure and ground state.", "The ground state's band edges weren't searched for again with spin–orbit coupling, so its gap with that may be too wide."]}, "run_times": {"this_property": ["r²SCAN+rVV10 single point with band energies, 6 runs (18 atoms, 50 k-points): from 20 s (bands at 30 k-points) to 74 s (bands at 320 k-points) on 16 vCPUs, summing to 5.5 min.", "BoltzTraP2, band interpolation and Boltzmann transport (18 atoms, 5 bands, 743 irreducible k-points): 18 s on 4 vCPUs (AMD EPYC).", "Together these used 88 vCPU-minutes."]}}